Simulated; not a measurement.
{"formula": "Ca2Au3Ga2", "space_group": "C2/m", "property": "electric field gradients and quadrupole couplings", "method": {"name": "r²SCAN", "program": "dft", "known_error": "These runs use's own PAW data, which differ from the ground state's."}, "notes": ["The gradients are for atoms at rest. Vzz is the tensor's principal value of largest size. A coupling is the size of eQVzz/h, for the isotope's tabulated quadrupole moment Q (Stone, IAEA, INDC(NDS)-0833, 2021). A site's number counts its element's sites in the structure's order.", "Spin–orbit coupling is left out, which can move the gradients at and beside Au. In our tests it moved some heavy elements' by next to nothing, and Bi's in Bi₂Se₃ by over half."], "caution": "Some of these results are doubtful; see the notes after them.", "structure": {"cell": {"a": 10.923, "b": 4.091, "c": 7.25, "beta": 115.61}, "sites": [["Ca", "4i", 0.3709, 0, 0.2343], ["Au", "2a", 0, 0, 0], ["Au", "4i", 0.1162, 0, 0.4378], ["Ga", "4i", 0.3452, 0, 0.7727]], "relaxed_in": "r²SCAN", "starting_structure": "a calculated one from the Alexandria database"}, "values": {"sites": {"Ca": {"Vzz_1e21_V_per_m2": 1.0, "asymmetry": 0.65, "isotope": "43Ca", "quadrupole_coupling_size_MHz": 0.99, "highest_NQR_line_MHz": 0.203}, "Au1": {"Vzz_1e21_V_per_m2": 21.5, "asymmetry": 0.95, "Vzz_axis": "at 75° to its shortest bond (to Ga)", "isotope": "197Au", "quadrupole_coupling_size_MHz": 285, "highest_NQR_line_MHz": 163}, "Au2": {"Vzz_1e21_V_per_m2": -14.2, "asymmetry": 0.19, "Vzz_axis": "towards a neighbouring Au", "isotope": "197Au", "quadrupole_coupling_size_MHz": 188, "highest_NQR_line_MHz": 94.5}, "Ga": {"Vzz_1e21_V_per_m2": 1.96, "asymmetry": 0.26, "isotope": "69Ga", "quadrupole_coupling_size_MHz": 8.11, "highest_NQR_line_MHz": 4.1}}}, "ground_state": {"method": "r²SCAN", "program": "dft", "energy_above_hull_meV_per_atom": 89, "magnetic_order": "none"}, "notes_on_the_results": {"notes": ["By Löwdin's projections in the DFT code, Au1's d orbitals hold 9.61 electrons, and dxy + dx²−y² − (dxz + dyz)/2 − dz² is −0.08, with z along the axis of Vzz; Au2's d orbitals hold 9.63 electrons, and dxy + dx²−y² − (dxz + dyz)/2 − dz² is +0.04, with z along the axis of Vzz. These counts move charge from anions to cations, so they compare only between sites with like neighbours, and to about 0.03 electron. A positive imbalance makes Vzz more positive, but uneven p orbitals, which aren't counted, often outweigh it.", "The gradient at Au1 and Au2 is less sure than the known error says. Those of linear gold(I) were 11 to 38% too small, and those of square-planar gold(III) up to 1.9 mm/s off, most of all where the measured one is near zero.", "At Ca and Ga, a coarser mesh of k-points may change the gradient by up to a quarter, or by 0.04 × 10²¹ V/m² where it is small.", "Where the asymmetry is near 1, Vzz's sign and axis say little.", "The remaining notes are on the crystal's structure and ground state.", "Another structure of this formula, one from Alexandria in space group Cmcm, lies 72 meV per atom below the crystal."]}, "run_times": {"this_property": ["r²SCAN single point with electric field gradients (7 atoms, 2,800 k-points): 38 s on 16 vCPUs (Intel Xeon).", "r²SCAN single point with electric field gradients on a coarser k-mesh as a check (7 atoms, 1,323 k-points): 66 s on 4 vCPUs (Intel Xeon).", "r²SCAN single point (7 atoms, 672 k-points): 12 s on 16 vCPUs (Intel Xeon).", "Together these used 18 vCPU-minutes."]}}